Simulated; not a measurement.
{"formula": "La2NiRh", "space_group": "P2_1/m", "property": "optical response and colour of a metal", "method": {"name": "r²SCAN", "program": "dft", "known_error": "In our tests on 21 metals, its reflectance near 633 nm missed the measured one by 4 percentage points in the median, but by 19 to 28 in copper, TiN and AuAl₂, and in an earlier test by 38 in VN."}, "notes": ["The spectrum is that of independent particles, without local fields or spin–orbit coupling. The free electrons' damping isn't calculated, but taken as 0.1 eV. The transitions between bands are smeared by 0.1 eV, and their lifetimes, which would smooth peaks and dips, are left out.", "A reflectance is a flat surface's at normal incidence, and the colour is that of its mirror reflection in daylight. They and ε are means over polarisations. The film is free-standing and has that mean ε, and the sunlight is AM1.5G. The sphere is far smaller than the wavelength, and a value for a range is a mean over photon energy.", "r²SCAN misplaces the f levels of La, so the transitions from or to them are unreliable.", "The lowest plasmon is taken as the first energy at which ε₁ rises through zero with an ε₂ under 2, or under 5 if that zero is sharp. The strongest peak of energy loss can lie far higher. Over 8 eV ε₁ often grazes zero, so the plasmon can be many eV wide, and another zero could have counted. Its energy hasn't been tested against measurement."], "caution": "The crystal's structure or ground state is in some doubt; see the notes after the results.", "structure": {"cell": {"a": 6, "b": 4.161, "c": 7.875, "beta": 109.17}, "sites": [["La", "2e", 0.23, 0.25, 0.4324], ["La", "2e", 0.2289, 0.25, 0.9331], ["Ni", "2e", 0.6573, 0.25, 0.7912], ["Rh", "2e", 0.6703, 0.25, 0.2889]], "relaxed_in": "r²SCAN", "starting_structure": "a calculated one from the Alexandria database"}, "values": {"unscreened_plasma_energy_of_free_electrons_eV": 4.3, "least_unscreened_plasma_energy_over_polarisations_eV": 3.48, "polarisation_of_plasmon_and_onset": "in the direction in which the crystal conducts best", "lowest_plasmon_eV": 10.53, "interband_onset_eV": null, "reflectance_percent": {"450 nm": 54, "550 nm": 58, "633 nm": 59, "650 nm": 58}, "permittivity_at_633_nm": {"ε1": 0.11, "ε2": 28}, "interband_ε2": {"0.5 eV": 25, "0.75 eV": 24, "1 eV": 27, "1.25 eV": 28, "1.5 eV": 27, "2 eV": 27, "3 eV": 16, "5 eV": 6.5}, "colour_CIELAB": {"L*": 81, "a*": 1, "b*": 4, "C*": 4}, "sunlight_absorbed_by_an_opaque_piece_percent": 42, "daylight_through_a_10_nm_film_percent": 20, "width_of_hyperbolic_range_eV": 0.0, "absorption_of_a_small_sphere_in_water_um2_per_um3": {"400 to 700 nm": 14, "700 to 1350 nm": 4.5}, "mean_interband_ε2_from_800_to_2500_nm": 26}, "ground_state": {"method": "r²SCAN", "program": "dft", "energy_above_hull_meV_per_atom": 8, "magnetic_order": "none"}, "notes_on_the_results": {"notes": ["The free electrons' plasma energy is 4.30 eV (4.7 along b, 4.6 along c and 3.5 perpendicular to the bc plane). The plasmon is given for light polarised in the direction in which the crystal conducts best. That polarisation's ε₁ first rises through zero at 0.90 eV, but with an ε₂ of 35 that is too damped to count as a plasmon. The lowest zero that is sharp, or has little loss, is the plasmon at 10.53 eV.", "For light polarised in the direction in which the crystal conducts best, the ε₂ of the transitions between bands is already over 1 at 0.3 eV, the lowest energy that is looked at, so no onset is given. A clear window, in which it stays under 1 just above the plasmon, is looked for only where the plasmon lies under 5 eV.", "At 633 nm, by axis, ε is −5.2 + 27i along b, 0.42 + 31i at 5° from c and 5.1 + 27i nearly perpendicular to the bc plane. Depending on the polarisation, the reflectance runs from 55 to 62%, a contrast of 7 points.", "The absorption of a small sphere of it in water has no strong, clear peak between 0.5 and 5 eV, but rises to 82 μm² per μm³ by 5 eV. The sphere's plasmon needs ε₁ near −3.5 and a small ε₂.", "From 1.26 eV to 2.40 eV, ε₁ is negative for one polarisation and positive for another, and that is the widest of several such stretches. But to count as hyperbolic it has to be larger in size than ε₂ in both, and no such range is 0.05 eV wide. Within that stretch it comes nearest at 1.96 eV, where ε is −5.2 + 27i along b and 5.0 + 27i nearly perpendicular to the bc plane.", "The remaining notes are on the crystal's structure and ground state.", "Only estimates put some other structures of this formula higher, so one may still be lower. They rest partly on a stored DFT result in the DFT code's r²SCAN+rVV10, shifted by a fit to the scale of the DFT code's r²SCAN, and partly on a structure that a learned potential relaxed, and DFT didn't."]}, "run_times": {"this_property": ["r²SCAN single point with independent-particle optics (8 atoms, 324 k-points, 180 bands, k·p interpolation between the k-points): 4.2 min on 4 vCPUs (AMD EPYC)."]}}